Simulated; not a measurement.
{"formula": "La2Cu3Zn", "space_group": "Fmmm", "property": "orbital make-up of the electronic states", "method": {"name": "r²SCAN, with Löwdin's projections of the states", "program": "our DFT code", "known_error": "In our tests on 61 crystals, our DFT code and VASP agreed within 0.05 eV on a centre and 1 point on a share nine times in ten, but another choice of orbitals often changes a share by 10 to 60% of itself, and typically moves a centre by 0.1 eV, or by 0.3 for an early metal's d and 0.7 for a metal's p."}, "notes": ["Our DFT code projects the states on free atoms' orbitals, made orthogonal by Löwdin's method, and our own script averages over energy, so counts and shares are approximate.", "A shell's centre is the mean energy of the middle 80% of its filled states, over all its element's atoms, and its marks are the means around their 10% and 90% points. Its count includes its share of the bonds, so a formally empty shell has one too.", "In our tests against measurement (in arXiv:1505.05245 and arXiv:2007.11150), r²SCAN put the d states of Zn and Cd 1.6 to 3.2 eV too high.", "Energies are from the Fermi level, and states are counted down to −12 eV, or −17 for La 5d and Zn 3d. A shell may have gaps between its marks, so its centre is a mean and needn't be a level. Weight in a distant band can pull a mark far out, and the centre too.", "Densities of states are of both spins, and are converged to about 5%, except beside narrow peaks and in dips. Those at the Fermi level are averaged over about 0.1 eV, so beside a steep edge they take in its tail.", "The rest of the states lies in shells that aren't named, such as most elements' outer s, or in no orbital, as between the atoms. Most metals' empty p shells aren't projected on, so their neighbours' counts and shares take in part of that weight.", "The d shell of La is wide enough to take in part of the neighbours' states, so its weight in the filled states and at the Fermi level can be too high.", "The f shell of La is empty in the free atom, so its count is mixed in from other states, and its weight in the filled states and at the Fermi level depends much on the projection."], "values": {"filled_shells": {"La 5d": {"electrons_per_atom": 2.5, "centre_eV": -2.16, "lower_mark_eV": -4.9, "upper_mark_eV": -0.3}, "La 4f": {"electrons_per_atom": 0.2, "centre_eV": -1.66, "lower_mark_eV": -4.0, "upper_mark_eV": -0.2}, "Cu 3d": {"electrons_per_atom": 9.7, "centre_eV": -3.2, "lower_mark_eV": -3.8, "upper_mark_eV": -2.6}, "Zn 3d": {"electrons_per_atom": 9.9, "centre_eV": -7.53, "lower_mark_eV": -7.6, "upper_mark_eV": -7.5}}, "states_at_the_fermi_level_per_eV_per_atom": 0.6, "mean_states_per_eV_per_atom_in_ranges_from_the_fermi_level": {"−1.5 to 0 eV": 0.47, "−0.3 to 0 eV": 0.55, "0 to 0.3 eV": 0.76, "0 to 1.5 eV": 0.9}, "shares_at_the_fermi_level_percent": {"La 5d": 56, "La 4f": 7, "Cu 3d": 5, "the rest": 32}, "states_at_the_fermi_level_per_eV_per_atom_of_its_element": {"La 5d": 1.01, "La 4f": 0.13, "Cu 3d": 0.062, "Zn 3d": 0.008}}, "structure": {"cell": {"a": 7.734, "b": 8.72, "c": 15.088}, "sites": [["La", "8f", 0.25, 0.25, 0.25], ["La", "8g", 0.2443, 0, 0], ["Cu", "8i", 0, 0, 0.1662], ["Cu", "16m", 0, 0.2501, 0.0831], ["Zn", "8i", 0, 0, 0.3339]], "relaxed_in": "r²SCAN", "starting_structure": "a calculated one from the Alexandria database"}, "ground_state": {"method": "r²SCAN", "program": "our DFT code", "energy_above_hull_meV_per_atom": 14, "magnetic_order": "none"}, "notes_on_the_results": {"notes": ["Within 1.5 eV of the Fermi level the density of states, per eV and atom and averaged over about 0.1 eV, is highest (1.46) at +0.60 eV. It stays above half of that from +0.08 to +1.03 eV. Within 1.5 eV of the Fermi level it is lowest (0.25) at −1.20 eV."]}, "run_times": {"this_property": ["Our DFT code, r²SCAN single point with density of states (12 atoms, 7×7×7 k-mesh, 12×12×12 k-mesh for the density of states): 52 s on 16 vCPUs (AMD EPYC)."]}}